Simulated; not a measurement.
{"formula": "C10H10CuN2O6P2", "space_group": "P-1", "property": "orbital make-up of the electronic states", "method": {"name": "r²SCAN+rVV10, with Löwdin's projections of the states", "program": "our DFT code", "known_error": "In our tests on 61 crystals, our DFT code and VASP agreed within 0.05 eV on a centre and 1 point on a share nine times in ten, but another choice of orbitals often changes a share by 10 to 60% of itself, and typically moves a centre by 0.1 eV, or by 0.3 for an early metal's d and 0.7 for a metal's p."}, "notes": ["Our DFT code projects the states on free atoms' orbitals, made orthogonal by Löwdin's method, and our own script averages over energy, so counts and shares are approximate.", "A shell's centre is the mean energy of the middle 80% of its filled states, over all its element's atoms, and its marks are the means around their 10% and 90% points. Its count includes its share of the bonds, so a formally empty shell has one too.", "Energies are from the valence-band top, and states are counted down to −12 eV. A shell may have gaps between its marks, so its centre is a mean and needn't be a level. Weight in a distant band can pull a mark far out, and the centre too.", "The shares of the highest filled and the lowest empty state are means over any states that are degenerate with them. Those within 0.3 eV can differ, since a flatter band nearby can outweigh that state.", "The rest of the states lies in shells that aren't named, such as most elements' outer s, or in no orbital, as between the atoms. Most metals' empty p shells aren't projected on, so their neighbours' counts and shares take in part of that weight.", "The remaining notes are on the crystal's structure and ground state.", "r²SCAN binds monovalent Cu in oxides too weakly against divalent Cu and the metal, by about 0.1 eV for each Cu atom in our test against measurement. So it makes Cu₂O unstable against CuO and Cu, though the real one is stable.", "Without a U, the gap in r²SCAN+rVV10 of a compound with moments on an open d shell can be several times too narrow.", "r²SCAN+rVV10 can choose the wrong magnetic order, or give one to a crystal that really has none."], "caution": "Some of these results are doubtful; see the notes after them.", "values": {"filled_shells": {"N 2p": {"electrons_per_atom": 3.6, "centre_eV": -5.14, "lower_mark_eV": -10.3, "upper_mark_eV": -1.8}, "H 1s": {"electrons_per_atom": 0.6, "centre_eV": -6.43, "lower_mark_eV": -10.5, "upper_mark_eV": -3.4}, "Cu 3d": {"electrons_per_atom": 9.2, "centre_eV": -1.88, "lower_mark_eV": -4.3, "upper_mark_eV": -0.4}, "C 2p": {"electrons_per_atom": 2.9, "centre_eV": -5.16, "lower_mark_eV": -10.3, "upper_mark_eV": -1.6}, "P 3p": {"electrons_per_atom": 1.3, "centre_eV": -6.11, "lower_mark_eV": -9.5, "upper_mark_eV": -3.2}, "O 2p": {"electrons_per_atom": 5.0, "centre_eV": -3.56, "lower_mark_eV": -7.6, "upper_mark_eV": -1.4}}, "shares_within_0.3_eV_of_the_valence_band_top_percent": {"Cu 3d": 51, "O 2p": 25, "N 2p": 12, "C 2p": 3, "P 3p": 1, "H 1s": 1, "the rest": 8}, "shares_within_0.3_eV_of_the_conduction_band_bottom_percent": {"Cu 3d": 61, "O 2p": 14, "N 2p": 12, "C 2p": 2, "P 3p": 2, "H 1s": 1, "the rest": 9}, "shares_of_the_highest_filled_state_percent": {"Cu 3d": 34, "O 2p": 28, "N 2p": 22, "C 2p": 5, "H 1s": 1, "P 3p": 1, "the rest": 9}, "shares_of_the_lowest_empty_state_percent": {"Cu 3d": 62, "O 2p": 14, "N 2p": 10, "P 3p": 2, "C 2p": 2, "H 1s": 1, "the rest": 9}, "other_spins_edge_below_the_valence_band_top_eV": 0.16, "other_spins_edge_above_the_conduction_band_bottom_eV": 1.18, "top_and_bottom_have_opposite_spins": true}, "structure": {"cell": {"a": 8.279, "b": 8.699, "c": 10.471, "alpha": 66.65, "beta": 69.83, "gamma": 70.95}, "sites": [["N", "2i", 0.1505, 0.1509, 0.0945], ["N", "2i", 0.1588, 0.5331, 0.1627], ["H", "2i", 0.1121, 0.2108, 0.475], ["H", "2i", 0.1518, 0.7664, 0.3522], ["H", "2i", 0.2208, 0.3049, 0.6823], ["H", "2i", 0.2347, 0.8658, 0.6332], ["H", "2i", 0.351, 0.2798, -0.0046], ["H", "2i", 0.3792, 0.6289, 0.0419], ["H", "2i", 0.4276, 0.2079, 0.4319], ["H", "2i", 0.453, 0.7929, 0.3238], ["H", "2i", 0.4335, 0.5791, 0.7896], ["H", "2i", 0.4432, 0.9441, 0.8606], ["Cu", "2i", 0.0064, 0.6862, 0.031], ["C", "2i", 0.0818, 0.421, 0.2827], ["C", "2i", 0.0935, 0.0098, 0.1917], ["C", "2i", 0.1751, 0.3027, 0.3815], ["C", "2i", 0.1999, 0.8789, 0.2752], ["C", "2i", 0.3133, 0.1648, 0.0772], ["C", "2i", 0.3278, 0.5336, 0.1395], ["C", "2i", 0.3517, 0.3009, 0.3568], ["C", "2i", 0.3685, 0.8939, 0.2589], ["C", "2i", 0.4258, 0.0392, 0.1579], ["C", "2i", 0.429, 0.4187, 0.2342], ["P", "2i", 0.1306, 0.989, 0.7975], ["P", "2i", 0.1494, 0.5544, 0.7035], ["O", "2i", 0.1419, 0.1551, 0.8024], ["O", "2i", 0.155, 0.4765, 0.8616], ["O", "2i", 0.1795, 0.8291, 0.9194], ["O", "2i", 0.209, 0.7176, 0.6155], ["O", "2i", 0.2448, 0.9722, 0.6474], ["O", "2i", 0.2537, 0.4192, 0.6223]], "relaxed_in": "r²SCAN+rVV10", "starting_structure": "a measured one from the Crystallography Open Database"}, "ground_state": {"method": "r²SCAN+rVV10", "program": "our DFT code", "energy_above_hull_meV_per_atom": 215, "magnetic_order": "ferromagnetic", "kind_of_order_is_decided_in_this_method": false}, "notes_on_the_results": {"notes": ["What a shell has below the lowest energy that is counted, as in the 2s bands of N, O and F, is left out, so its count can be short. That limit may run through a band here, so the marks and centres of N 2p, H 1s and C 2p may depend on it.", "The remaining notes are on the crystal's structure and ground state.", "The magnetic order is undecided, since the lowest states are too close to rank with confidence.", "The gap depends on the order: in r²SCAN+rVV10 and on the same k-points, another state, with opposed spins and no net moment, has a gap that is 0.07 eV wider."]}, "run_times": {"this_property": ["Our DFT code, r²SCAN+rVV10 single point with density of states (62 atoms, 48 k-points, 336-point k-mesh for the density of states, spin-polarised): 10 min on 16 vCPUs (Intel Xeon)."]}}